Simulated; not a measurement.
{"formula": "TiCrAlC", "space_group": "P6_3mc", "property": "relaxed structure and formation energy", "method": {"name": "r²SCAN", "program": "dft", "known_error": "On magnetic metals in our tests, it missed measured formation enthalpies by 0.08 eV per atom and volumes by 2% on average. Its competing phases and elements may have used any of our builds. Put on one zero, their energies agreed within 0.13 meV per atom in nine of ten, but about one magnetic run in fifty ended in another state."}, "notes": ["A learned potential took the relaxation's first steps, and DFT finished it. No distortion of lower symmetry was looked for, except any that an order of spins or orbitals brings, so the crystal may be unstable against one.", "The hull is built from a list of measured and predicted phases of these elements, in the same method. Most of those were relaxed by a learned potential and then loosely by DFT, which in a few left the potential's cell as it was.", "In our tests the cohesive energies of 22 transition metals missed by 0.4 eV per atom on average, and a compound carries its elements' errors in proportion.", "The states at the Fermi level are averaged over about 0.1 eV.", "Our list of phases has no other structure of this formula, so none was compared.", "r²SCAN puts the magnetic metals Cr, Fe and Co too low in energy beside many of their compounds, so one that has been made can seem unstable, most of all where that element is among its competing phases. In our tests, the formation energies of CoSb, Co₂P, Zr₂Co, HfCo₂, FeGe, FeSi and Cr₃Si lay about 0.1 to 0.2 eV per atom above measured ones, but those of Pt's alloys with Cr or Fe (CrPt₃, FePt, FePt₃ and Fe₃Pt) lay about as far below.", "r²SCAN can give a metal moments that are too large, or that the real one lacks, and can choose the wrong order."], "caution": "Some of these results are doubtful; see the notes after them.", "values": {"formation_energy_eV_per_atom": -0.447, "energy_above_hull_meV_per_atom": 159, "cohesive_energy_eV_per_atom": 5.29, "band_gap_eV": 0.0, "states_at_fermi_level_per_eV_per_atom": 0.42, "unenhanced_sommerfeld_coefficient_mJ_per_K2_per_mol_of_atoms": 0.98, "density_g_per_cm3": 4.62, "volume_Å3_per_atom": 12.49, "magnetic_order": "antiferromagnetic", "kind_of_order_is_decided_in_this_method": true, "net_moment_μB_per_formula_unit": 0.0, "dimensions_of_bonding": 3, "is_polar": true, "nearest_neighbours_Å": {"Cr–C": 1.99, "Ti–C": 2.09, "Cr–Al": 2.7}, "neighbours": {"Ti": "3 C at 2.09 Å, 3 Cr at 2.81 Å, 3 Al at 2.85 Å and 6 Ti at 2.95 Å", "Cr": "3 C at 1.99 Å, 3 Al at 2.70 Å, 3 Ti at 2.81 Å and 6 Cr at 2.95 Å", "Al": "3 Cr at 2.70 Å, 3 Ti at 2.85 Å and 6 Al at 2.95 Å [anticuboctahedron]", "C": "3 Cr at 1.99 Å and 3 Ti at 2.09 Å [CCr₃Ti₃ octahedron, angles 87 to 96°]"}, "lowest_mixture_of_other_formulas": [{"formula": "CrAl", "space_group": "Pm-3m", "share_of_atoms": 0.5, "formation_energy_eV_per_atom": -0.232, "structure_is_by_analogy": true}, {"formula": "TiC", "space_group": "Fm-3m", "share_of_atoms": 0.5, "formation_energy_eV_per_atom": -0.98, "structure_is_from": "the Materials Project"}], "energy_above_that_mixture_meV_per_atom": 159}, "structure": {"cell": {"a": 2.954, "c": 13.215}, "sites": [["Ti", "2b", "1/3", "2/3", 0], ["Cr", "2b", "1/3", "2/3", 0.331], ["Al", "2b", "1/3", "2/3", 0.6731], ["C", "2a", 0, 0, 0.409]], "relaxed_in": "r²SCAN", "before_relaxation": {"source": "a calculated one from the Open Quantum Materials Database", "space_group": "P6_3mc", "cell": {"a": 2.943, "c": 13.198}, "sites": [["Ti", "2b", "1/3", "2/3", 0], ["Cr", "2b", "1/3", "2/3", 0.3307], ["Al", "2b", "1/3", "2/3", 0.6743], ["C", "2a", 0, 0, 0.4074]]}}, "notes_on_the_results": {"notes": ["Through its 3 C, Ti shares edges with 3 Cr, and corners with 6 Ti (Ti–C–Ti 90°) and 3 Cr. Through its 3 C, Cr shares edges with 3 Ti, and corners with 3 Ti and 6 Cr (Cr–C–Cr 96°). That count leaves out Al.", "The formation energy is relative to ω-Ti (lower in r²SCAN than its usual form), antiferromagnetic bcc Cr, fcc Al and graphite.", "A non-collinear magnetic order, of which none was calculated, is likely to be lower.", "In its magnetic order, a distortion strains the crystal by up to 0.3%, which is averaged out in the structure that is given."]}, "run_times": {"relaxation_and_ground_state": ["The learned potential PET-OMat, first guess at the structure, which DFT may not use (8 atoms): 7 s on 4 vCPUs (AMD EPYC).", "r²SCAN single point, 10 runs (8 atoms): from 8 s (432 k-points, light settings) to 34 s (1,156 k-points, spin-polarised) on 4 vCPUs, summing to 3.0 min.", "r²SCAN single point, 16 runs (spin-polarised): from 7 s (16 atoms, 288 k-points, light settings) to 91 s (32 atoms, 400 k-points) on 16 vCPUs (AMD EPYC), summing to 6.9 min.", "r²SCAN relaxation, 7 runs (spin-polarised): from 10 s (8 atoms, 507 k-points, 6 steps) to 97 s (32 atoms, 100 k-points, 7 steps) on 16 vCPUs (AMD EPYC), summing to 4.3 min.", "r²SCAN single point with band energies (32 atoms, 400 k-points, bands at 140 k-points, spin-polarised): 2.9 min on 16 vCPUs (AMD EPYC).", "Together these used 4.0 vCPU-hours."]}}